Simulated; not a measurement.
{"formula": "LaYO2(O2)", "space_group": "Cm", "property": "band gap", "method": {"name": "HSE06, without phonons or spin–orbit coupling, but for the values that name the coupling", "program": "dft"}, "notes": ["HSE06's band edges were sought on its k-mesh, at points where the ground state's bands lie at or near their edges, and where its own levels pointed to a narrower gap. So a place that symmetry doesn't fix is usually taken from those bands, and is only rough.", "Coordinates of k are in the reciprocal axes of the conventional cell."], "values": {"band_gap_eV": 5.52, "gap_type": "indirect", "valence_top_at": "zone-boundary point k = (0.5, 0.5, −0.5)", "conduction_bottom_at": "near k = (1.01, 0.29, −0.47)", "least_direct_gap_eV": 5.6, "least_direct_gap_at": "near k = (1.01, 0.29, −0.47)", "band_gap_with_spin_orbit_eV": 5.52}, "structure": {"cell": {"a": 6.66, "b": 3.982, "c": 6.461, "beta": 97.99}, "sites": [["La", "2a", 0, 0, 0], ["Y", "2a", 0.3981, 0, 0.4615], ["O", "2a", 0.0522, 0, 0.3871], ["O", "2a", 0.3546, 0, 0.1062], ["O", "2a", 0.6239, 0, 0.787], ["O", "2a", 0.7826, 0, 0.6462]], "relaxed_in": "r²SCAN", "starting_structure": "a calculated one from the Alexandria database"}, "ground_state": {"method": "r²SCAN", "program": "dft", "energy_above_hull_meV_per_atom": 28, "band_gap_eV": 4.11, "magnetic_order": "none"}, "notes_on_the_results": {"notes": ["Spin–orbit coupling doesn't change the gap in r²SCAN on this structure, and so is taken not to change HSE06's."], "on_the_method": {"known_error": "In our tests on crystals other than halides to which it gave 4 to 6 eV, HSE06 missed 14 measured band gaps by 0.4 eV on average, nearly always too narrow, and 28 edges of absorption by as much, either way."}}, "run_times": {"this_property": ["HSE06 single point with band energies (6 atoms, 64 k-points, bands at 7 k-points): 20 s on 16 vCPUs (AMD EPYC).", "r²SCAN+SOC single point with band energies (6 atoms, 108 k-points, with a search for the band edges): 29 s on 16 vCPUs (AMD EPYC).", "Together these used 13 vCPU-minutes.", "Of these, the runs added for a study of the band edges with spin–orbit coupling used 7.7 vCPU-minutes."]}}